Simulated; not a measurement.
{"formula": "Rb2TbHoTe4", "space_group": "P2/m", "property": "Bader charges", "method": {"name": "r²SCAN+rVV10, with Bader's analysis of the density", "program": "our DFT code", "known_error": "In our tests on ten compounds of lanthanides with 4f in the core, our DFT code's charge on the lanthanide was 0.03 to 0.08 e higher than VASP's, and no other element's differed by more."}, "notes": ["A Bader charge is not an oxidation state: in a salt it's usually smaller, and in an alloy it also counts how the atoms share the space.", "Our own script averages the atoms' charges, and gives any maximum of the density on a bond between two like atoms of a non-metal or metalloid to those atoms.", "The values leave out spin–orbit coupling.", "The remaining notes are on the crystal's structure and ground state.", "Tb and Ho are calculated as trivalent, with their 4f electrons held in the core, so those moments and levels are left out. Their PAW files are pslibrary's, regenerated with an added f projector that was set by agreement with VASP.", "The gap in r²SCAN+rVV10 is typically 20 to 30% too narrow, by our tests.", "With spin–orbit coupling a gap in r²SCAN+rVV10 is usually too narrow, so it needn't be nearer the real one than the gap without.", "The ground state's values with spin–orbit coupling are our DFT code's without it, plus the changes that VASP finds in r²SCAN, since our DFT code can't add it with our PAW files that hold 4f electrons in the core."], "caution": "The crystal's structure or ground state is in some doubt; see the notes after the results.", "structure": {"cell": {"a": 7.753, "b": 4.476, "c": 8.821, "beta": 107.03}, "sites": [["Rb", "1a", 0, 0, 0], ["Rb", "1e", 0.5, 0.5, 0], ["Tb", "1f", 0, 0.5, 0.5], ["Ho", "1g", 0.5, 0, 0.5], ["Te", "2m", 0.2359, 0, 0.702], ["Te", "2n", 0.2682, 0.5, 0.2989]], "relaxed_in": "r²SCAN+rVV10", "starting_structure": "a calculated one from the Alexandria database"}, "values": {"mean_charges_e": {"Rb": 0.77, "Tb": 1.79, "Ho": 1.81, "Te": -1.29}, "mean_basin_volumes_Å3": {"Rb": 29.5, "Tb": 18.5, "Ho": 17.6, "Te": 49.4}}, "ground_state": {"method": "r²SCAN+rVV10", "program": "our DFT code", "energy_above_hull_meV_per_atom": 0, "magnetic_order_without_4f_moments": "none"}, "notes_on_the_results": {"notes": ["The remaining notes are on the crystal's structure and ground state.", "The ground state's band edges weren't searched for again with spin–orbit coupling, so its gap with that may be too wide."]}, "run_times": {"this_property": ["Our DFT code, r²SCAN+rVV10 single point with Bader charges (8 atoms, 140 k-points): 38 s on 4 vCPUs (Intel Xeon)."]}}